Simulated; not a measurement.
{"formula": "Sr3PtIn3", "space_group": "C2/m", "property": "plasma frequency and Fermi velocity", "method": {"name": "r²SCAN", "program": "The DFT code and BoltzTraP2 26.3.1", "known_error": "In our tests on 28 metals, its plasma frequencies missed the measured ones by 13% in the median and were mostly too high, most of all in the magnets Fe and FeSn, at 1.7 and 2.6 times the measured."}, "notes": ["BoltzTraP2 interpolated the bands from 1009 irreducible k-points. The sums over the Fermi surface are at 300 K, without spin–orbit coupling. The plasma frequency is Drude's, unscreened. All electrons are taken to have one mean free path λ, which isn't calculated. Correlations that make electrons heavier are left out."], "values": {"plasma_frequency_eV": 3.05, "rms_fermi_velocity_1e5_m_per_s": 4.4, "resistivity_times_mean_free_path_1e-16_ohm_m2": 25.6, "lowest_plasma_frequency_eV": 1.79, "highest_plasma_frequency_eV": 4.49, "resistivity_times_mean_free_path_along_best_axis_1e-16_ohm_m2": 12.9, "resistivity_times_mean_free_path_along_worst_axis_1e-16_ohm_m2": 60.4}, "structure": {"cell": {"a": 12.363, "b": 4.357, "c": 16.871, "beta": 106.94}, "sites": [["Sr", "4i", 0.0149, 0, 0.3885], ["Sr", "4i", 0.1151, 0, 0.9215], ["Sr", "4i", 0.2407, 0, 0.2426], ["Pt", "4i", 0.2894, 0, 0.6224], ["In", "4i", 0.3219, 0, 0.4611], ["In", "4i", 0.3947, 0, 0.9207], ["In", "4i", 0.475, 0, 0.7645]], "relaxed_in": "r²SCAN", "starting_structure": "a calculated one from the Alexandria database"}, "ground_state": {"method": "r²SCAN", "program": "dft", "energy_above_hull_meV_per_atom": 33, "magnetic_order": "none"}, "notes_on_the_results": {"notes": ["The plasma frequency is 4.49 eV along b, 2.12 at 2° from [101] and 1.79 at 16° from [10−1], with a root mean square of 3.05. On their own k-mesh, these sums have 0.57 states per eV and atom at the Fermi level.", "The resistivity times λ is 12.9 × 10⁻¹⁶ Ω m² along b, 43.0 at 16° from the normal to the ab plane and 60.4 at 16° from a, with a harmonic mean of 25.6."]}, "run_times": {"this_property": ["r²SCAN single point with band energies, 7 runs (14 atoms, 120 k-points): from 18 s (bands at 138 k-points) to 68 s (bands at 1,009 k-points) on 16 vCPUs (AMD EPYC), summing to 5.6 min.", "BoltzTraP2, band interpolation and Boltzmann transport, 4 runs (14 atoms, 9 bands): from 4 s (62 irreducible k-points) to 9 s (1,009 irreducible k-points) on 4 vCPUs (AMD EPYC), summing to 21 s.", "Together these used 91 vCPU-minutes."]}}